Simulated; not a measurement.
{"formula": "In2O3", "space_group": "Pbca", "property": "lattice thermal conductivity", "of": {"temperature_K": 600}, "method": {"name": "the phonons' Boltzmann equation with three-phonon, four-phonon and isotope scattering, and wave-like tunnelling between branches, on forces from r²SCAN", "program": "The DFT code, phono3py 4.13 and FourPhonon 1.3, with our own scripts for the force constants", "known_error": "In our test of r²SCAN near 300 K on 7 crystals with such strongly damped phonons, it was typically a factor of 1.4 from the measured value, and mostly too low."}, "notes": ["The conductivity is a mean over directions, for the perfect lattice as it is at 0 K, whether or not that survives to this temperature.", "The force constants were fitted to the forces in 36 randomly displaced supercells, with Born charges found by perturbation theory with r²SCAN.", "The strongest bonds set the cubic forces' share, which says little of a loosely held atom.", "The carriers' medians are weighted by the heat that each mode carries, and that of the free path needn't be the product of the other two. These medians follow whichever modes still carry the heat, so more scattering can raise them.", "Branches are counted from the lowest at each wavevector.", "The phonons' mesh has 105 wavevectors, and a listed mode's share of the heat is that of all its equivalent wavevectors together. The modes nearest Γ also stand for the longer waves that the mesh misses, so their shares, and those of the lowest frequencies, depend on the mesh.", "Tunnelling between branches is in the conductivity, and is left out of the shares of the heat and of the medians.", "An element's sites are numbered in the order in which the structure lists them.", "Wavevectors q are in the reciprocal axes of the conventional cell.", "The remaining notes are on the crystal's structure and ground state.", "A real form can lie above another if it is made at high pressure or temperature. DFT can also misrank two forms, as r²SCAN puts rutile above anatase, and hcp Co above bcc.", "The gap of an oxide of Zn, Cd, In or tetravalent Sn in r²SCAN is often half the real one."], "caution": "Some of these results are doubtful; see the notes after them.", "structure": {"cell": {"a": 5.515, "b": 5.701, "c": 15.948}, "sites": [["In", "8c", 0.0001, 0.2026, 0.0707], ["In", "8c", 0.0025, 0.2432, 0.8182], ["O", "8c", 0.141, 0.1218, 0.2018], ["O", "8c", 0.1468, 0.6588, 0.5523], ["O", "8c", 0.2058, 0.5246, 0.8753]], "relaxed_in": "r²SCAN", "starting_structure": "a calculated one from the Materials Project"}, "values": {"conductivity_W_per_m_K": 4.7, "conductivity_by_axis_W_per_m_K": {"a": 5.2, "b": 4.3, "c": 4.6}, "isotopically_pure_conductivity_W_per_m_K": 4.7, "conductivity_in_100_nm_grains_W_per_m_K": 3.4, "conductivity_by_axis_within_one_100_nm_grain_W_per_m_K": {"a": 3.7, "b": 3.4, "c": 3.1}, "frequency_below_which_heat_is_carried_in_100_nm_grains_cm-1": {"50%": 72, "90%": 181}, "percent_of_heat_by_the_lowest_three_branches_in_100_nm_grains": 46, "lattice_thermal_diffusivity_mm2_per_s": 1.5, "isochoric_heat_capacity_MJ_per_m3_K": 3.11, "heat_carriers": {"median_free_path_nm": 35, "median_speed_km_per_s": 2.9, "median_lifetime_ps": 11, "percent_of_heat_capacity_that_carries_half_the_heat": 0.54}, "frequency_below_which_heat_is_carried_cm-1": {"50%": 62, "90%": 159}, "percent_of_heat_by_frequency_cm-1": {"0 to 25": 12, "25 to 50": 26, "50 to 75": 27, "75 to 100": 16, "100 to 125": 4, "125 to 150": 3, "150 to 175": 4, "175 to 200": 3, "200 to 225": 2, "over 225": 3}, "percent_of_heat_by_branch": {"1": 20, "2": 27, "3": 11, "4": 5, "5": 10, "6": 2, "7 to 120": 26}, "modes_that_carry_the_most_heat": [{"branch": 1, "at": "q = (0, 0, 1/3)", "equivalent_wavevectors": 2, "frequency_cm-1": 22, "speed_km_per_s": 3.1, "lifetime_ps": 100, "percent_of_heat": 5.4}, {"branch": 5, "at": "q = (1/7, 0, 1/3)", "equivalent_wavevectors": 4, "frequency_cm-1": 69, "speed_km_per_s": 5.7, "lifetime_ps": 14, "percent_of_heat": 5.1}, {"branch": 2, "at": "q = (0, 0, 1/3)", "equivalent_wavevectors": 2, "frequency_cm-1": 23, "speed_km_per_s": 3.3, "lifetime_ps": 85, "percent_of_heat": 5.0}, {"branch": 3, "at": "q = (1/7, 0, 0)", "equivalent_wavevectors": 2, "frequency_cm-1": 54, "speed_km_per_s": 5.8, "lifetime_ps": 19, "percent_of_heat": 4.4}, {"branch": 2, "at": "q = (1/7, 0, 0)", "equivalent_wavevectors": 2, "frequency_cm-1": 28, "speed_km_per_s": 3.2, "lifetime_ps": 57, "percent_of_heat": 4.0}, {"branch": 2, "at": "q = (1/7, 1/5, 1/3)", "equivalent_wavevectors": 8, "frequency_cm-1": 51, "speed_km_per_s": 2.9, "lifetime_ps": 17, "percent_of_heat": 3.8}, {"branch": 2, "at": "q = (0, 1/5, 0)", "equivalent_wavevectors": 2, "frequency_cm-1": 37, "speed_km_per_s": 3.0, "lifetime_ps": 34, "percent_of_heat": 3.2}, {"branch": 1, "at": "q = (1/7, 1/5, 0)", "equivalent_wavevectors": 4, "frequency_cm-1": 46, "speed_km_per_s": 3.0, "lifetime_ps": 20, "percent_of_heat": 2.7}], "heat_capacity_weighted_anharmonic_linewidth_percent_of_frequency": 4.3, "cubic_forces_at_classical_thermal_displacements_percent_of_harmonic": 22, "four_phonon_percent_of_heat_carrying_phonons_scattering": 7, "tunnelling_percent_of_conductivity": 17}, "ground_state": {"method": "r²SCAN", "program": "dft", "energy_above_hull_meV_per_atom": 32, "magnetic_order": "none"}, "notes_on_the_results": {"notes": ["The conductivity would be 6% higher without four-phonon scattering, and unchanged in the relaxation-time approximation.", "Our own correction for the longest sound waves, which phono3py's mesh samples poorly, gives 15% of the conductivity.", "The grains' walls are taken to scatter every phonon. The conductivity in grains includes 0.80 W/(m K) of tunnelling, which was calculated again with the walls' scattering added to the modes' widths. The values by axis within one grain include tunnelling.", "Tunnelling isn't calculated again for the mean values without four-phonon scattering and with one isotope of each element, but is held at 0.81 W/(m K).", "By the fitted force constants, the lowest optical mode at Γ is 61 cm⁻¹, moving the atoms mostly along b, with 85% of its kinetic energy on In (56% on In2 and 29% on In1) and 15% on O; and the lowest mode of the waves that double the cell, at q = (0, 0, 1/2), is 33 cm⁻¹, moving the atoms mostly along b, with 84% of its kinetic energy on In (42% on In2 and 42% on In1) and 16% on O. Under 40 cm⁻¹ the fit can be off by tens of cm⁻¹, and can hide a weak instability. A mode can be low because its atoms are heavy, so these shares needn't show which atom is held most loosely.", "At 600 K its phonons are strongly damped. Heat then also shifts their frequencies, which is left out, and can change the value by a third or more.", "A separate calculation of its harmonic spectrum, by frozen waves, found no imaginary mode at its own wavevectors.", "The remaining notes are on the crystal's structure and ground state.", "The crystal lies 32 meV per atom above another structure of this formula, a measured one (COD 2310009) in space group Ia-3."]}, "run_times": {"this_property": ["Drawing of randomly displaced supercells: 2 s on 4 vCPUs (AMD EPYC).", "r²SCAN single point, 40 runs: from 17 s (120 atoms, 3 k-points) to 1.9 min (200 atoms, 2×2×2 k-mesh) on 16 vCPUs (Intel Xeon), summing to 32 min.", "r²SCAN DFPT permittivity and Born charges with their ground state (40 atoms, 32 k-points, further k-points of its own for the field's response): 2.3 min on 16 vCPUs (AMD EPYC).", "phono3py and FourPhonon, phonon Boltzmann transport with three-phonon scattering and randomly sampled four-phonon processes, after a fit of force constants to given forces (40 atoms, 105 three-phonon q-points): 7.8 min on 16 vCPUs (AMD EPYC).", "Together these used 11 vCPU-hours."]}}